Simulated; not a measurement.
{"formula": "LaCo4Sn6", "space_group": "I-42m", "property": "electric field gradients and quadrupole couplings", "method": {"name": "r²SCAN", "program": "dft", "known_error": "In our tests on 74 crystals, none a known magnet or with a U, 83 quadrupole couplings lay typically 10% from the measured ones, but small ones can be far off, and in four salts with nearly degenerate d orbitals Fe's Mössbauer splittings were mostly 1.6 to 3 times too large."}, "notes": ["The gradients are for atoms at rest. Vzz is the tensor's principal value of largest size. A coupling is the size of eQVzz/h, for the isotope's tabulated quadrupole moment Q (Stone, IAEA, INDC(NDS)-0833, 2021). A site's number counts its element's sites in the structure's order.", "Spin–orbit coupling is left out, which can move the gradients at and beside Sn. In our tests it moved some heavy elements' by next to nothing, and Bi's in Bi₂Se₃ by over half.", "The gradients are those of the magnetic state, whose order, uneven filling of the orbitals or slight distortion can give a site a gradient or an asymmetry that the structure's symmetry forbids. Where it makes a site's atoms differ, the largest is given. An NQR line leaves out the hyperfine field of that order, which would split it.", "The remaining notes are on the crystal's structure and ground state.", "r²SCAN puts the magnetic metals Cr, Fe and Co too low in energy beside many of their compounds, so one that has been made can seem unstable, most of all where that element is among its competing phases. r²SCAN puts grey tin, the reference for Sn, about 0.1 eV per atom too far below white tin, the metal (against the real difference in Mehl et al., arXiv:2010.07168). So a metal's formation energy can be about 0.1 eV too high for each Sn atom, as our fit to measured intermetallics also finds, with a wide scatter. That changes its energy above the hull only where elemental Sn is a competing phase.", "r²SCAN can give a metal moments that are too large, or that the real one lacks, and can choose the wrong order."], "caution": "Some of these results are doubtful; see the notes after them.", "values": {"sites": {"La": {"Vzz_1e21_V_per_m2": 12.9, "asymmetry": 0.0, "isotope": "139La", "quadrupole_coupling_size_MHz": 64.5, "highest_NQR_line_MHz": 13.8}, "Co": {"Vzz_1e21_V_per_m2": -1.31, "asymmetry": 0.71, "Vzz_axis": "at 39° to its shortest bond (to Sn)", "isotope": "59Co", "quadrupole_coupling_size_MHz": 13.3, "highest_NQR_line_MHz": 2.7}, "Sn1": {"Vzz_1e21_V_per_m2": 21.1, "asymmetry": 0.0}, "Sn2": {"Vzz_1e21_V_per_m2": -21.7, "asymmetry": 0.49}}}, "structure": {"cell": {"a": 6.735, "c": 9.373}, "sites": [["La", "2a", 0, 0, 0], ["Co", "8i", 0.1665, 0.1665, 0.4205], ["Sn", "4c", 0, 0.5, 0], ["Sn", "8i", 0.1817, 0.1817, 0.7019]], "relaxed_in": "r²SCAN", "starting_structure": "a calculated one from the Alexandria database"}, "ground_state": {"method": "r²SCAN", "program": "dft", "energy_above_hull_meV_per_atom": 63, "magnetic_order": "ferromagnetic"}, "notes_on_the_results": {"notes": ["At Co, a coarser mesh of k-points changes the gradient by 8%.", "By Löwdin's projections, Co's d orbitals hold 8.06 electrons, and dxy + dx²−y² − (dxz + dyz)/2 − dz² is −0.01, with z along the axis of Vzz. These counts move charge from anions to cations, so they compare only between sites with like neighbours, and to about 0.03 electron. A positive imbalance makes Vzz more positive, but uneven p orbitals, which aren't counted, often outweigh it.", "At La, Sn1 and Sn2, a coarser mesh of k-points may change the gradient by up to a quarter, or by 0.04 × 10²¹ V/m² where it is small."]}, "run_times": {"this_property": ["r²SCAN single point with electric field gradients, 2 runs (11 atoms, spin-polarised): 42 s (432 k-points) and 80 s (10×10×10 k-mesh) on 16 vCPUs (AMD EPYC).", "r²SCAN single point (11 atoms, 8×8×8 k-mesh, spin-polarised): 64 s on 16 vCPUs (AMD EPYC).", "Together these used 50 vCPU-minutes."]}}